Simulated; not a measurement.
{"formula": "Bi2ZnB2O7", "space_group": "Pba2", "property": "an insulator's band gap by Slater's half-occupation idea, a semilocal stand-in for GW", "method": {"name": "the DFT-1/2 method, starting from the crystal as relaxed in r²SCAN", "program": "VASP 6.6.1; Quantum ESPRESSO 7.5 for the free atoms' tabulated potentials", "run_in": "PBEsol-1/2", "in_general": "Ferreira, Marques and Teles's method (2008) adds to PBEsol the change in an atom's potential on losing half an electron, cut off to give the widest gap. It is self-consistent, without spin–orbit coupling. Against Tran and Blaha's measured gaps (2017), ours average 0.3 eV too wide for 32 semiconductors (at worst 1.0), and too narrow for five wide-gap oxides (0.5), seven wide-gap halides (1.0), and copper(I) oxide and halides (0.9). Quantum ESPRESSO's atomic code gives that change in the potential, and VASP the levels. Our own scripts trim the change, add it to the PAW data, choose the shells and radii, and find the band edges.", "caveats": ["Its base functional and its rule for d shells were kept here partly because the alternatives overshot measured gaps further, and this crystal may have been among those compared."]}, "notes": ["In plain PBEsol, the valence top's projection on the atoms' orbitals is 76% O p and 15% Bi s. Half an electron was taken from O 2p."], "values": {"band_gap_in_PBEsol-1/2_in_eV": 4.32, "excess_of_the_least_direct_gap_over_the_band_gap_in_PBEsol-1/2_in_eV": 0.22}, "structure": {"cell": {"a": 10.831, "b": 11.009, "c": 4.903}, "sites": [["Bi", "4c", 0.0155, 0.1873, 0.0023], ["Bi", "4c", 0.1801, 0.5326, 0], ["Zn", "4c", 0.2411, 0.2597, 0.5111], ["B", "4c", 0.015, 0.6271, 0.4575], ["B", "4c", 0.1159, 0.9802, 0.4974], ["O", "2a", 0, 0, 0.622], ["O", "2b", 0, 0.5, 0.3675], ["O", "4c", 0.0212, 0.6411, 0.7533], ["O", "4c", 0.0861, 0.2981, 0.3336], ["O", "4c", 0.1306, 0.672, 0.3158], ["O", "4c", 0.1346, 0.0234, 0.2424], ["O", "4c", 0.198, 0.9158, 0.6453], ["O", "4c", 0.2, 0.175, 0.8443]], "relaxed_in": "r²SCAN", "starting_structure": "a measured one from the Crystallography Open Database"}, "notes_on_the_results": {"notes": ["Band gap in PBEsol-1/2, by VASP, on the structure that r²SCAN gave: 4.32 eV, indirect, from Γ to the zone-boundary point k = (0, 0, 0.5). The least direct gap is 4.54 eV, at the zone-boundary point k = (0, 0, 0.5). Here k is in the reciprocal axes of the conventional cell.", "The radius was scanned on a coarser k-mesh, where plain PBEsol gives a gap of 2.49 eV. With O 2p's potential cut off at 1.24, 1.45 and 1.70 Å, the gap is 4.16, 4.32 and 4.18 eV, so 1.46 Å was taken, at the peak of a curve through those.", "With the correction, Bi 6s holds 22% of the top on that mesh, short of the quarter from which a shell is corrected. Correcting it too would give 4.46 eV there, in place of 4.32. With the correction, Zn 3d holds 12% of the top on that mesh, short of the quarter from which a shell is corrected. Correcting it too would give 4.44 eV there, in place of 4.32. That threshold is only a convention, and a like crystal may fall on its other side.", "With the correction, the projection is 58% O p, 22% Bi s and 12% Zn d at the valence top, and 68% Bi p and 16% O s at the conduction bottom. Spin–orbit coupling, which is left out, would lower a bottom of Bi p and narrow the gap.", "Band gap in r²SCAN itself, by our DFT code in the ground state: 2.96 eV, indirect, from Γ to the zone-boundary point k = (0, 0, 0.5)."]}, "run_times": {"this_calculation": ["VASP, PBEsol-1/2 ground state and band-edge search, with the coarser runs that choose the correction (48 atoms, 16 k-points): 67 min on 16 vCPUs (AMD EPYC)."]}}